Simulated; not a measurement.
{"formula": "PrRhGe3", "space_group": "I4mm", "property": "Seebeck coefficient against doping and temperature", "of": {"carriers": "electrons"}, "method": {"name": "Boltzmann equation at a constant relaxation time, on HSE06's bands without spin–orbit coupling, as our own script fitted them to its levels and r²SCAN's", "program": "Our DFT code and BoltzTraP2 26.3.1", "known_error": "In our tests on five undoped semimetals at 300 K, it had the wrong sign in two, and missed the measured coefficients by 8 to 79 μV/K, while it gave another, Fe₂VAl, a false gap of about 1 eV. In later tests with our DFT code on ScAs and WSi₂, whose bands overlap by over 1 eV, it had the right signs, and missed their small coefficients by up to 7 μV/K. Our only test on a doped crystal whose bands overlap by over 0.1 eV in r²SCAN was Cu₃SbSe₄, which is really a semiconductor, and there it missed measured coefficients by up to 370 μV/K. Those tests were with spin–orbit coupling."}, "notes": ["Each mass is that of one parabolic band with as many electrons and the same conductivity or Seebeck coefficient. Those are of the electrons alone, and count the undoped crystal's own among them.", "The values without an axis are for grains of all orientations side by side.", "While one sign of carrier conducts, the coefficient depends on how the relaxation time changes with energy, and not on its length. The second set of values has scattering in proportion to the density of states, which in doped crystals missed measurements by more, nearly always falling short, and sometimes had the wrong sign. Among undoped semimetals it had the measured sign in CoSi, NbP, NbAs, TaAs and ScAs, but on r²SCAN's bands not in Fe₂VAl.", "Doping only moves the Fermi level in the static crystal's bands, which is crude at 10²¹ per cm³. Phonon drag and polarons are left out, and whether the crystal can be so doped or so heated isn't calculated.", "The remaining notes are on the crystal's structure and ground state.", "Pr is calculated as trivalent, with its 4f electrons held in the core, so their moment and levels are left out. Its PAW file is pslibrary's, regenerated with an added f projector that was set by agreement with VASP."], "caution": "Some of these results are doubtful; see the notes after them.", "structure": {"cell": {"a": 4.418, "c": 10.046}, "sites": [["Pr", "2a", 0, 0, 0], ["Rh", "2a", 0, 0, 0.3404], ["Ge", "2a", 0, 0, 0.579], ["Ge", "4b", 0, 0.5, 0.2377]], "relaxed_in": "r²SCAN", "starting_structure": "a calculated one from the Materials Project"}, "values": {"net_doping_per_cm3": [1e+18, 1e+19, 1e+20, 1e+21], "seebeck_coefficient_microvolt_per_K": {"300 K": [0, 0, 0, 0], "600 K": [0, 0, 0, 0], "900 K": [0, 0, 0, -1]}, "seebeck_coefficient_with_scattering_by_density_of_states_microvolt_per_K": {"300 K": [3, 2, 1, -6], "600 K": [1, 1, 1, -3], "900 K": [1, 1, 1, -1]}, "seebeck_coefficient_by_axis_microvolt_per_K": {"a": {"300 K": [-3, -3, -3, -2], "600 K": [-4, -4, -4, -4], "900 K": [-6, -6, -6, -7]}, "c": {"300 K": [5, 5, 5, 4], "600 K": [10, 10, 10, 9], "900 K": [14, 14, 14, 14]}}, "conductivity_over_relaxation_time_1e18_per_ohm_m_s": {"300 K": [390, 390, 390, 390], "600 K": [390, 390, 390, 390], "900 K": [390, 390, 390, 390]}, "conductivity_over_relaxation_time_by_axis_1e18_per_ohm_m_s": {"a": {"300 K": [400, 410, 410, 420], "600 K": [410, 410, 410, 410], "900 K": [410, 410, 410, 410]}, "c": {"300 K": [360, 360, 360, 350], "600 K": [370, 370, 360, 350], "900 K": [370, 370, 370, 350]}}, "undoped_seebeck_coefficient_microvolt_per_K": {"300 K": 0, "600 K": 0, "900 K": 0}, "undoped_seebeck_coefficient_with_scattering_by_density_of_states_microvolt_per_K": {"300 K": 3, "600 K": 1, "900 K": 1}, "undoped_seebeck_coefficient_by_axis_microvolt_per_K": {"a": {"300 K": -3, "600 K": -4, "900 K": -6}, "c": {"300 K": 5, "600 K": 10, "900 K": 14}}, "undoped_conductivity_over_relaxation_time_1e18_per_ohm_m_s": {"300 K": 390, "600 K": 390, "900 K": 390}, "undoped_conductivity_over_relaxation_time_by_axis_1e18_per_ohm_m_s": {"a": {"300 K": 400, "600 K": 410, "900 K": 410}, "c": {"300 K": 360, "600 K": 370, "900 K": 370}}, "undoped_carriers_of_each_sign_per_cm3": {"300 K": 3.4e+21, "600 K": 3.4e+21, "900 K": 3.4e+21}, "fermi_level_above_the_conduction_band_bottom_eV": {"300 K": [1.21, 1.21, 1.21, 1.28], "600 K": [1.21, 1.21, 1.21, 1.28], "900 K": [1.21, 1.21, 1.21, 1.28]}, "conductivity_mass_in_electron_masses": {"300 K": [0.45, 0.45, 0.45, 0.47], "600 K": [0.45, 0.45, 0.45, 0.47], "900 K": [0.46, 0.46, 0.46, 0.47]}, "seebeck_mass_in_electron_masses": {"300 K": [0.81, 0.81, 0.81, 0.84], "600 K": [0.81, 0.81, 0.82, 0.84], "900 K": [0.81, 0.81, 0.82, 0.83]}, "highest_power_factor_over_relaxation_time_1e10_W_per_m_K2_s": {"300 K": 0.0043, "600 K": 0.00034, "900 K": 0.016}, "doping_at_that_power_factor_per_cm3": {"300 K": 3e+20, "600 K": 1e+21, "900 K": 1e+21}, "seebeck_coefficient_at_that_power_factor_microvolt_per_K": {"300 K": 0, "600 K": 0, "900 K": -1}, "overlap_of_these_bands_eV": 2.32}, "ground_state": {"method": "r²SCAN", "program": "our DFT code", "energy_above_hull_meV_per_atom": 0, "magnetic_order_without_4f_moments": "none"}, "notes_on_the_results": {"notes": ["The bands are r²SCAN's, corrected by a fit to HSE06's own levels at 60 k-points. Near the edges the fit misses a point that is left out of it by about 6 meV, on average.", "The bands have an overlap of 2.32 eV, against an overlap of 2.04 eV in r²SCAN. A narrow gap or an overlap can change much with the method, and these results with it. The 4f electrons of Pr are held in the core. That leaves out their moments, which would scatter the carriers, and their levels, which may lie in the gap and trap them.", "Within 0.3 eV of their bottom, the conduction bands have minima at a point near k = (0.27, 0.02, 0) (4 valleys). Here k is in the reciprocal axes of the conventional cell. Valleys with a barrier of under 15 meV between them count as one.", "These bands leave out spin–orbit coupling, which our DFT code can't give with the PAW files that we made to hold 4f in the core. It would change the coefficient wherever it splits or moves a band's edge.", "BoltzTraP2 interpolated the bands from 769 k-points that symmetry leaves distinct, and misses further points in and around the overlap by about 4 meV.", "If the real crystal has a gap, even HSE06 may leave it too narrow or closed, since the structure was relaxed without one, which can move the bonds that set it.", "The undoped crystal's own electrons and holes change the coefficient by 10 μV/K or more up to 10²¹ per cm³ at 300 K, up to 10²¹ at 600 K and up to 10²¹ at 900 K, and the second set's often at heavier doping and lower temperature too. Those values hang on the overlap, and on giving electrons and holes the same relaxation time.", "The undoped values hang on the overlap, and the coefficient above all on the assumption that electrons and holes have the same relaxation time.", "The highest power factor is sought among the dopings of 10¹⁷ to 10²¹ per cm³ that give the coefficient the carriers' own sign, and leave the Fermi level within 0.5 eV of the overlap. At 600 and 900 K it is still rising at one of those limits. At 300, 600 and 900 K its coefficient is under 100 μV/K in size, so the carriers' own conduction of heat would leave a poor thermoelectric."]}, "run_times": {"this_property": ["Our DFT code, r²SCAN single point with band energies, 7 runs (5 atoms, 512 k-points): from 8 s (bands at 13 k-points) to 28 s (bands at 260 k-points) on 4 vCPUs (Intel Xeon), summing to 2.1 min.", "Gaussian-process model of a hybrid's correction to the bands, 3 runs: 2 s each on 4 vCPUs (AMD EPYC), summing to 6 s.", "Our DFT code, HSE06 single point with band energies, 2 runs (5 atoms, 75 k-points, light settings): 77 s (bands at 20 k-points) and 1.9 min (bands at 28 k-points) on 16 vCPUs (AMD EPYC).", "BoltzTraP2, band interpolation and Boltzmann transport (5 atoms, 10 bands, 769 irreducible k-points): 43 s on 4 vCPUs (AMD EPYC).", "BoltzTraP2, band interpolation and search for valleys (5 atoms, 10 bands, 769 irreducible k-points): 22 s on 4 vCPUs (AMD EPYC).", "Together these used 64 vCPU-minutes."]}}